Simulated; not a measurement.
{"formula": "EuTe", "space_group": "Fm-3m", "property": "Mössbauer parameters", "of": {"nucleus": "151Eu"}, "method": {"name": "r²SCAN+rVV10", "program": "dft", "known_error": "In our tests its isomer shifts missed 26 measured ones by 1.3 mm/s on average, of a range of 14."}, "notes": ["The parameters are for atoms at rest. Velocities are for the γ ray of 21.54 keV.", "The isomer shift is against EuF₃, from the density at the nucleus by a straight line that is fitted to the measured shifts of 26 sites. It spreads the shifts of Eu(II) about half as widely again as they are measured. For Eu(III) it has held only in oxides and a fluoride. Beside Cl and Br, r²SCAN left that ion partly divalent, and its shift 4 mm/s too low.", "In a metal, Eu that is really trivalent or of intermediate valence can come out too nearly divalent, with a shift that is several mm/s too low.", "The values leave out spin–orbit coupling.", "The remaining notes are on the crystal's structure and ground state.", "r²SCAN can make the volume of a compound of divalent Eu 5% too small."], "caution": "The crystal's structure or ground state is in some doubt; see the notes after the results.", "values": {"sites": {"Eu": {"isomer_shift_mm_per_s": -11.9, "quadrupole_coupling_mm_per_s": 0}}}, "structure": {"cell": {"a": 6.507}, "sites": [["Eu", "4a", 0, 0, 0], ["Te", "4b", 0.5, 0.5, 0.5]], "relaxed_in": "r²SCAN+rVV10", "starting_structure": "a measured one from the Crystallography Open Database"}, "ground_state": {"method": "r²SCAN+rVV10", "program": "dft", "energy_above_hull_meV_per_atom": 0, "magnetic_order": "ferromagnetic"}, "notes_on_the_results": {"notes": ["No hyperfine field is given, since in our tests at Eu and Gd its contact part was 3 to 8 times the whole measured field.", "The remaining notes are on the crystal's structure and ground state.", "r²SCAN puts europium's filled 4f states too high, which often closes a gap, and then makes its magnetic order unreliable. In that functional the crystal's electrons nearly fill whole bands, so the real one may well be a semiconductor.", "Spin–orbit coupling takes the ground state's density of states at the Fermi level from 0.20 to 0.45 per eV per atom.", "r²SCAN+rVV10 can choose the wrong magnetic order in a metal."]}, "run_times": {"this_property": ["r²SCAN+rVV10 single point with electric field gradients (2 atoms, 24×24×24 k-mesh, spin-polarised): 30 s on 16 vCPUs (AMD EPYC).", "r²SCAN+rVV10 single point with electric field gradients (2 atoms, 18×18×18 k-mesh, spin-polarised): 39 s on 4 vCPUs (AMD EPYC).", "Together these used 11 vCPU-minutes."]}}